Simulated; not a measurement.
{"formula": "Tm2S3", "space_group": "Ia-3", "property": "orbital make-up of the electronic states", "method": {"name": "r²SCAN, with Löwdin's projections of the states", "program": "our DFT code", "known_error": "In our tests on 61 crystals, our DFT code and VASP agreed within 0.05 eV on a centre and 1 point on a share nine times in ten, but another choice of orbitals often changes a share by 10 to 60% of itself, and typically moves a centre by 0.1 eV, or by 0.3 for an early metal's d and 0.7 for a metal's p."}, "notes": ["Our DFT code projects the states on free atoms' orbitals, made orthogonal by Löwdin's method, and our own script averages over energy, so counts and shares are approximate.", "A shell's centre is the mean energy of the middle 80% of its filled states, over all its element's atoms, and its marks are the means around their 10% and 90% points. Its count includes its share of the bonds, so a formally empty shell has one too.", "Energies are from the valence-band top, and states are counted down to −17 eV. A shell may have gaps between its marks, so its centre is a mean and needn't be a level. Weight in a distant band can pull a mark far out, and the centre too.", "The shares of the highest filled and the lowest empty state are means over any states that are degenerate with them. Those within 0.3 eV can differ, since a flatter band nearby can outweigh that state.", "The rest of the states lies in shells that aren't named, such as most elements' outer s, or in no orbital, as between the atoms. Most metals' empty p shells aren't projected on, so their neighbours' counts and shares take in part of that weight.", "The d shell of Tm is wide enough to take in part of the neighbours' states, so its weight in the filled states can be too high.", "The remaining notes are on the crystal's structure and ground state.", "Tm is calculated as trivalent, with its 4f electrons held in the core, so their moment and levels are left out. Its PAW file is pslibrary's, regenerated with an added f projector that was set by agreement with VASP.", "Tm's empty 4f level may really lie below the conduction band, and narrow the gap.", "The gap in r²SCAN is usually too narrow, unless a real 4f level lies inside it."], "structure": {"cell": {"a": 12.488}, "sites": [["Tm", "8a", 0, 0, 0], ["Tm", "24d", 0.2981, 0, 0.25], ["S", "48e", 0.0892, 0.1434, 0.6335]], "relaxed_in": "r²SCAN", "starting_structure": "a measured one from the Crystallography Open Database"}, "values": {"filled_shells": {"Tm 5d": {"electrons_per_atom": 1.7, "centre_eV": null, "lower_mark_eV": null, "upper_mark_eV": -1.0}, "S 3p": {"electrons_per_atom": 4.8, "centre_eV": -1.86, "lower_mark_eV": -3.3, "upper_mark_eV": -0.6}}, "shares_within_0.3_eV_of_the_valence_band_top_percent": {"S 3p": 92, "Tm 5d": 6, "the rest": 3}, "shares_within_0.3_eV_of_the_conduction_band_bottom_percent": {"Tm 5d": 87, "S 3p": 6, "the rest": 6}, "shares_of_the_highest_filled_state_percent": {"S 3p": 96, "Tm 5d": 3, "the rest": 2}, "shares_of_the_lowest_empty_state_percent": {"Tm 5d": 90, "S 3p": 5, "the rest": 5}}, "ground_state": {"method": "r²SCAN", "program": "our DFT code", "energy_above_hull_meV_per_atom": 0, "magnetic_order_without_4f_moments": "none"}, "notes_on_the_results": {"notes": ["Part of Tm 5d lies far down, among the s bands, which pull its lower mark down to −11.5 eV, and can pull its centre too, which comes out at −3.38 eV, so neither is given as a value."]}, "run_times": {"this_property": ["Our DFT code, r²SCAN single point with density of states (40 atoms, 3×3×3 k-mesh, 7×7×7 k-mesh for the density of states): 64 s on 16 vCPUs (AMD EPYC)."]}}